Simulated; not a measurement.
{"formula": "TiGeVO6", "space_group": "P4_2nm", "property": "dielectric response", "method": {"name": "r²SCAN+U (U = 1.4 eV on Ti and 1 eV on V) finite displacements for the vibrations and the Born charges, by forces and Berry phases, and HSE06 perturbation theory for the electronic permittivity, at 0 K, in its magnetic order", "program": "dft", "known_error": "In our tests of this method on magnetic insulators in which HSE06 gave a value, most of them with a U, the electronic permittivity was typically 5% from the measured one (12 crystals, whose mean errors reached 10%), and the static one typically 7% (15, many measured at room temperature, whose mean errors reached 21%)."}, "notes": ["Perturbation theory here doesn't take r²SCAN with spin, so the electronic permittivity is HSE06's, on the same structure.", "The indices and the reflectance, at normal incidence, hold well below the gap and above the vibrations, and the polarisability is by Clausius and Mossotti's relation. A single permittivity is a mean over directions, and the single index and the reflectance follow from the mean electronic permittivity. The principal indices are listed lowest first, and the birefringence is their spread.", "Tensors have x along a and y in the plane of a and b, and a Born tensor is that of the atom at its site's listed position, with a row for each direction of the field. An element's sites are numbered in the structure's order.", "The listed frequencies are harmonic, at Γ and transverse, with each degenerate set given once. Stability away from Γ wasn't calculated.", "The remaining notes are on the crystal's structure and ground state.", "r²SCAN+U can choose the wrong magnetic order, or give one to a crystal that really has none.", "A U can give moments to a compound with one d electron that really has none, as it does the metal SrVO₃, and VO₂, whose ions really pair."], "caution": "Some of these results are doubtful; see the notes after them.", "structure": {"cell": {"a": 4.486, "c": 8.824}, "sites": [["Ti", "2a", 0, 0, 0], ["Ge", "2a", 0, 0, 0.3387], ["V", "2a", 0, 0, 0.6708], ["O", "4c", 0.1911, 0.1911, 0.5029], ["O", "4c", 0.1986, 0.1986, 0.1783], ["O", "4c", 0.2018, 0.2018, 0.8404]], "relaxed_in": "r²SCAN+U (U = 1.4 eV on Ti and 1 eV on V)", "starting_structure": "a calculated one from the Alexandria database"}, "values": {"static_permittivity": null, "electronic_permittivity": 5.71, "ionic_permittivity": null, "refractive_index": 2.39, "principal_refractive_indices": [2.346, 2.346, 2.475], "birefringence": 0.129, "reflectance_below_the_gap": 0.168, "electronic_polarisability_Å3_per_formula_unit": 13.0, "static_permittivity_tensor": null, "electronic_permittivity_tensor": [[5.5, 0, 0], [0, 5.5, 0], [0, 0, 6.13]], "born_charges_e": [{"site": "Ti", "mean": 6.27, "tensor": [[6.02, -0.66, 0], [-0.66, 6.02, 0], [0, 0, 6.77]]}, {"site": "Ge", "mean": 4.88, "tensor": [[4.87, -0.5, 0], [-0.5, 4.87, 0], [0, 0, 4.91]]}, {"site": "V", "mean": 5.84, "tensor": [[5.72, -1.62, 0], [-1.62, 5.72, 0], [0, 0, 6.07]]}, {"site": "O1", "mean": -2.76, "tensor": [[-2.78, -1.37, 0.49], [-1.37, -2.78, 0.49], [0.63, 0.63, -2.71]]}, {"site": "O2", "mean": -3.02, "tensor": [[-3.15, -1.82, -0.25], [-1.82, -3.15, -0.25], [-0.26, -0.26, -2.75]]}, {"site": "O3", "mean": -2.72, "tensor": [[-2.37, -0.94, 0.1], [-0.94, -2.37, 0.1], [-0.06, -0.06, -3.41]]}], "infrared_active_frequencies_cm-1": [6, 147, 212, 294, 313, 318, 322, 336, 365, 388, 398, 419, 472, 475, 528, 531, 549, 582, 610, 643, 736, 778], "permittivity_that_each_adds": null, "other_optical_frequencies_cm-1": [158, 182, 229, 287, 313, 350, 391, 426, 466, 516, 553, 643, 700, 731, 825], "highest_polar_longitudinal_frequency_cm-1": 847}, "ground_state": {"method": "r²SCAN+U", "program": "dft", "energy_above_hull_meV_per_atom": 16, "magnetic_order": "antiferromagnetic"}, "notes_on_the_results": {"notes": ["The static permittivity is too unsure to count as a result. A polar vibration, at 6 cm⁻¹, is too near zero to tell whether the crystal would distort, since for such a vibration a real frequency under 34 cm⁻¹ can't be told from an imaginary one. As calculated, the static permittivity would be 21660 in the plane of a and b and 33.1 along c, with a mean of 14451. The polar vibrations' mean frequency, weighted by what each adds and taken over inverse squares, is only roughly 6 cm⁻¹.", "The lowest optical vibration's kinetic energy is 41% V, 40% Ti and 18% O, and the highest one's 99% O.", "The stiffness against its softest strain is too small, or too uncertain, to tell whether the structure is mechanically stable.", "For comparison, the crystal was relaxed again and calculated wholly in PBEsol, with a U of 2.4 eV on V. Its volume there is 0.1% smaller. Its gap on the k-mesh is then 1.63 eV. That gives a mean electronic permittivity of 7.22 and no firm static one, with the lowest vibration at 35i cm⁻¹. That relaxation, and any run in PBEsol with phonons or Berry phases, count in this record's times, but not in its values."]}, "run_times": {"this_property": ["r²SCAN+U finite-difference Γ-point phonons with their ground state (18 atoms, 100 k-points, spin-polarised): 7.0 min on 16 vCPUs (AMD EPYC).", "r²SCAN+U single point with Berry-phase polarisation, 22 runs (18 atoms, 196 k-points, spin-polarised): 19 to 43 s each on 16 vCPUs (AMD EPYC), summing to 10 min.", "HSE06 single point (18 atoms, 32 k-points, spin-polarised): 1.9 min on 16 vCPUs (AMD EPYC).", "HSE06 DFPT permittivity and Born charges with their ground state (18 atoms, 32 k-points, further k-points of its own for the field's response, spin-polarised): 4.2 min on 32 vCPUs (AMD EPYC).", "PBEsol+U single point, 5 runs (18 atoms, spin-polarised): from 9 s (36 k-points, light settings) to 33 s (216 k-points) on 4 vCPUs (AMD EPYC), summing to 83 s.", "PBEsol+U search for the lowest filling of the orbitals, 2 runs (18 atoms, 18 k-points, spin-polarised, light settings): 8 to 35 s each on 4 vCPUs (AMD EPYC).", "PBEsol+U relaxation (18 atoms, 75 k-points, spin-polarised, 6 steps): 15 s on 16 vCPUs (AMD EPYC).", "PBEsol+U single point with band energies, 2 runs (18 atoms, 216 k-points, spin-polarised): 15 s (bands at 21 k-points) and 29 s (bands at 87 k-points) on 16 vCPUs (AMD EPYC).", "PBEsol+U DFPT Γ-point phonons, permittivity and Born charges with their ground state (18 atoms, 100 k-points, further k-points of its own for the field's response, spin-polarised): 2.4 min on 16 vCPUs (AMD EPYC).", "PBEsol+U DFPT Γ-point phonons with their ground state (18 atoms, 384 k-points, spin-polarised): 5.7 min on 16 vCPUs (AMD EPYC).", "Together these used 9.9 vCPU-hours."]}}